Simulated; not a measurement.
{"formula": "Ni12Sn3Te", "space_group": "P4/mmm", "property": "Bader charges", "method": {"name": "r²SCAN, with Bader's analysis of the density", "program": "our DFT code", "known_error": "In our tests on over 100 crystals, our DFT code's and VASP's mean charges of an element differed by 0.01 e in the median, and by about 0.3 e at most, in perchlorates, where our DFT code's match a calculation with all the electrons."}, "notes": ["Sites are numbered by element in the order of the structure's list, and are given only where an element's atoms differ by 0.05 e or more.", "A Bader charge is not an oxidation state: in a salt it's usually smaller, and in an alloy it also counts how the atoms share the space.", "Our own script averages the atoms' charges, and gives any maximum of the density on a bond between two like atoms of a non-metal or metalloid to those atoms.", "Electrons between the atoms, as in an electride, count as an atom's unless the density has a maximum there.", "The values leave out spin–orbit coupling."], "values": {"mean_charges_e": {"Ni": -0.15, "Sn": 0.57, "Te": 0.04}, "charges_of_unlike_sites_e": {"Ni1": -0.19, "Ni2": -0.02, "Ni3": -0.18, "Ni4": -0.19, "Ni5": -0.1}, "mean_basin_volumes_Å3": {"Ni": 11.6, "Sn": 14.8, "Te": 17.5}}, "structure": {"cell": {"a": 3.696, "c": 14.752}, "sites": [["Ni", "1a", 0, 0, 0], ["Ni", "1b", 0, 0, 0.5], ["Ni", "2g", 0, 0, 0.2515], ["Ni", "4i", 0, 0.5, 0.1249], ["Ni", "4i", 0, 0.5, 0.3752], ["Sn", "1c", 0.5, 0.5, 0], ["Sn", "2h", 0.5, 0.5, 0.2482], ["Te", "1d", 0.5, 0.5, 0.5]], "relaxed_in": "r²SCAN", "starting_structure": "a calculated one from the Alexandria database"}, "ground_state": {"method": "r²SCAN", "program": "our DFT code", "energy_above_hull_meV_per_atom": 61, "magnetic_order": "none"}, "run_times": {"this_property": ["Our DFT code, r²SCAN single point with Bader charges (16 atoms, 1,014 k-points): 51 s on 16 vCPUs (Intel Xeon)."]}}